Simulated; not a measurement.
{"formula": "CdGeAs2", "space_group": "I-42d", "property": "the elastic constants, and the bulk, shear and Young's moduli", "method": {"name": "small strains, starting from the crystal as relaxed in r²SCAN", "program": "our DFT code", "run_in": "r²SCAN", "as_run": ["Our DFT code strained the relaxed crystal, in r²SCAN."], "in_general": "The cell is strained slightly along each independent direction, its atoms are relaxed, and the elastic constants are read from the stresses, in the ground state's own method and magnetic order. The moduli are Hill's means for a dense polycrystal at 0 K. They say how a perfect crystal gives at first, and nothing of when it yields or breaks. Our DFT code, VASP or ABINIT gives the forces and stresses, and our own scripts fit the constants to them. Outside our DFT code they also relax the atoms, and they correct VASP's stress for its cutoff."}, "notes": ["Our DFT code strained the relaxed crystal, in r²SCAN."], "structure": {"cell": {"a": 5.982, "c": 11.297}, "sites": [["Cd", "4a", 0, 0, 0], ["Ge", "4b", 0, 0, 0.5], ["As", "8d", 0.2787, 0.25, 0.125]], "relaxed_in": "r²SCAN", "starting_structure": "a calculated one from the Materials Project"}, "values": {"bulk_modulus_in_GPa": 61, "shear_modulus_in_GPa": 31, "Young's_modulus_in_GPa": 80}, "notes_on_the_results": {"notes": ["Elastic constants in GPa (atoms relaxed under strains of about 1%, x along a and y in the plane of a and b): C₁₁ = 92.4, C₁₂ = 46.2, C₁₃ = 48.6, C₃₃ = 81.4, C₄₄ = 42.4, C₆₆ = 39.7.", "A polycrystal, by Hill's mean: bulk modulus 61.4 GPa, shear modulus 31.1 GPa, Young's modulus 79.8 GPa, Poisson's ratio 0.28."]}, "run_times": {"this_calculation": ["Our DFT code, r²SCAN relaxation in a fixed cell for the elastic constants, 4 runs (8 atoms, 12×12×12 k-mesh): from 79 s to 5.1 min (both of those: 4 steps) on 16 vCPUs, summing to 12 min."]}}